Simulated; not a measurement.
{"formula": "ZrCrGa5", "space_group": "P4/mmm", "property": "altermagnetism and spin splitting", "method": {"name": "r²SCAN", "program": "dft", "known_error": "Its classing of a given order agreed with a second analysis for all 137 antiferromagnets in our tests, so it is as sure as the calculated order and structure."}, "notes": ["The remaining notes are on the crystal's structure and ground state.", "r²SCAN puts the magnetic metals Cr, Fe and Co too low in energy beside many of their compounds, so one that has been made can seem unstable, most of all where that element is among its competing phases.", "r²SCAN can give a metal moments that are too large, or that the real one lacks, and can choose the wrong order."], "caution": "The crystal's structure or ground state is in some doubt; see the notes after the results.", "values": {"is_altermagnet": false, "largest_spin_moment_within_a_sphere_μB": 2.53}, "structure": {"cell": {"a": 4.066, "c": 7.14}, "sites": [["Zr", "1a", 0, 0, 0], ["Cr", "1b", 0, 0, 0.5], ["Ga", "1c", 0.5, 0.5, 0], ["Ga", "4i", 0, 0.5, 0.2921]], "relaxed_in": "r²SCAN", "starting_structure": "a calculated one from the Alexandria database"}, "ground_state": {"method": "r²SCAN", "program": "dft", "energy_above_hull_meV_per_atom": 52, "magnetic_order": "antiferromagnetic", "kind_of_order_is_decided_in_this_method": false}, "notes_on_the_results": {"notes": ["In the calculated order, spins are parallel out to 5.75 Å, and opposed in half of the Cr–Cr pairs at 7.14 Å and in none at 8.13 Å. The real crystal's pattern can be another.", "It isn't an altermagnet, since a translation takes one spin's atoms to the other's, which makes the two spins' bands the same at every k-point. None of the orders that were searched is one.", "The remaining notes are on the crystal's structure and ground state.", "The magnetic order is undecided, since the lowest states are too close to rank with confidence."]}}